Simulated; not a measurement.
{"material": "amorphous Ge₁₆Se₇₀S₁₄", "family": "infrared chalcogenide glasses", "design": {"base": "Se", "second": "Ge", "second_percent": 16, "third": "S", "third_percent": 14, "fourth": null, "fourth_percent": 0}, "nominal_atomic_percent": {"Ge": 16.0, "S": 14.0, "Se": 70.0}, "method": "One cell of this glass, which learned potentials quenched from the melt and DFT then relaxed. One cell's values scatter about the glass's. The melts were cooled under a load, which was chosen to bring six trial glasses near their measured densities. So fast a quench leaves more disorder than a real glass has, and the composition may really crystallise or unmix. VASP then calculated the cells in r²SCAN+rVV10 at one k-point, without spin. A cell counts as relaxed if no force is over 0.15 eV/Å. A learned potential proposes how the ions follow a strain or a field, and directions in which it slides are pinned. That can leave one cell's modulus a fifth too high. The moduli are Voigt's averages, an upper bound. Neighbours are counted within 0.4 Å of the sum of their covalent radii but not across four-membered rings, and their means are over the atoms. The mean bond length averages each kind of bond's median. The formation energy is from the elements' crystals and molecules, whose runs had their own cutoff and k-meshes, with no correction. The electrons' responses are plain r²SCAN's. The spectrum is of independent electrons on a finer mesh, with the empty bands raised by HSE06's shift. Tauc's line is fitted where α is 100,000 to 400,000 per cm. The index is at 1550 nm, from that spectrum alone. The index leaves out the defects' absorption, below the Tauc gap or under 0.25 eV in r²SCAN. A nearly gapless cell's index can be a fifth from the others'.", "check_against_measurements": {"summary": "Against measurements on chalcogenide films and glasses, this method's mean error, and its root-mean-square error in a change, were: density 3% low and 4% (32 cases, and 1 with no value); Young's modulus 14% low and 20% (32 cases); index 7% high and 11% (18 cases); dielectric constant κ 4% high and 24% (8 cases, and 2 with no value); Tauc gap 22% low and 29% (27 cases). Over amorphous materials of all sorts, they were 1% high and 2% for 50 bond lengths, and 1% high and 13% for 53 coordination numbers. Between like materials the Tauc gap did no better than predicting no change. There were too few cases to judge dielectric constant κ. No formation energy or thermal conductivity was compared.", "properties": {"density": {"bar": "met", "least_change_taken_as_resolved": "10%"}, "Young's modulus": {"bar": "missed, with an error in a change of 20%, against a bar of 13% and 44% for predicting no change", "least_change_taken_as_resolved": "22%"}, "refractive index": {"bar": "missed, with an error in a change of 11%, against a bar of 3.5% and 22% for predicting no change", "least_change_taken_as_resolved": "13%"}, "mean bond length": {"bar": "missed, with an error in a change of 2.7% among films, against a bar of 2% and 22% for predicting no change", "least_change_taken_as_resolved": "4%"}, "mean coordination number": {"bar": "missed, with an error in a change of 13% (15% among films), against a bar of 10% and 69% for predicting no change", "least_change_taken_as_resolved": "17%"}}, "failed": {"Tauc gap, between like materials": "an error in a change of 29%, against a bar of 9% and 24% for predicting no change"}}, "atoms_in_the_cell": {"Ge": 16, "S": 14, "Se": 70}, "density_g_per_cm3": 3.969, "youngs_modulus_gpa": 12.726, "mean_coordination": 2.36, "mean_bond_length_angstrom": 2.341, "formation_energy_ev_per_atom": -0.056, "bulk_modulus_gpa": 11.535, "shear_modulus_gpa": 4.835, "failures": [], "structure_from_the_learned_potential": {"cubic_cell_side_angstrom": 14.386, "positions_angstrom": {"Ge": [[1.673, 9.946, 0.056], [7.204, 4.403, 5.094], [1.378, 13.185, 12.627], [4.167, 8.819, 2.306], [13.315, 3.653, 11.729], [5.169, 0.539, 13.864], [8.742, 9.115, 13.004], [0.806, 0.511, 3.547], [8.073, 12.52, 13.27], [3.21, 12.604, 9.443], [10.673, 7.773, 0.636], [6.834, 7.452, 3.783], [4.349, 14.163, 2.831], [12.99, 5.639, 9.041], [12.35, 1.654, 3.334], [11.729, 12.728, 4.794]], "S": [[5.028, 13.737, 8.726], [1.651, 0.937, 13.28], [9.687, 12.342, 11.7], [4.436, 7.948, 0.258], [14.128, 13.152, 11.085], [4.587, 7.314, 3.913], [10.603, 14.094, 12.307], [2.278, 0.794, 7.111], [13.02, 2.24, 10.027], [5.571, 3.996, 0.131], [12.503, 2.479, 13.448], [9.93, 2.713, 1.339], [4.281, 13.327, 0.747], [7.102, 10.546, 13.591]], "Se": [[11.202, 13.573, 14.362], [12.381, 6.136, 0.325], [3.877, 9.789, 13.521], [7.479, 5.871, 6.965], [8.401, 1.479, 9.081], [11.997, 5.566, 11.208], [8.405, 2.355, 5.146], [9.946, 11.163, 5.075], [8.631, 6.983, 14.056], [7.362, 3.664, 11.713], [4.815, 9.449, 9.736], [10.699, 8.445, 2.946], [0.092, 8.532, 13.346], [13.234, 11.9, 3.117], [0.431, 7.169, 9.033], [3.141, 2.661, 8.006], [1.855, 9.366, 2.362], [1.247, 4.228, 11.798], [9.04, 7.239, 9.759], [8.125, 9.136, 10.703], [10.347, 2.971, 6.324], [12.992, 9.635, 6.224], [3.903, 12.434, 4.376], [7.471, 9.112, 2.26], [1.708, 6.061, 7.446], [12.874, 13.312, 6.797], [12.774, 11.187, 7.9], [6.443, 2.083, 0.815], [4.14, 4.706, 1.629], [6.549, 0.268, 3.522], [13.482, 6.326, 2.41], [13.909, 1.795, 5.117], [10.838, 8.223, 8.439], [5.29, 2.582, 7.167], [10.921, 9.726, 13.665], [9.022, 13.356, 0.899], [8.767, 12.543, 6.613], [1.34, 5.385, 13.815], [6.63, 14.051, 12.203], [12.924, 11.36, 11.528], [10.561, 0.133, 3.782], [3.151, 10.456, 8.402], [3.549, 1.611, 12.437], [4.958, 3.68, 5.058], [10.406, 3.278, 13.668], [4.656, 5.752, 9.723], [7.968, 7.884, 5.826], [13.865, 0.93, 1.641], [0.947, 7.038, 5.398], [3.407, 12.304, 11.812], [7.709, 5.401, 3.025], [6.529, 5.775, 11.267], [13.96, 3.502, 8.466], [6.2, 12.936, 5.207], [1.387, 14.026, 8.778], [11.338, 6.194, 7.43], [6.643, 12.385, 9.341], [5.697, 10.558, 2.896], [0.07, 9.59, 11.259], [9.247, 3.327, 10.364], [2.902, 1.583, 3.364], [11.283, 3.713, 2.786], [7.157, 10.998, 7.504], [0.908, 12.543, 4.066], [0.742, 12.121, 0.234], [0.968, 9.288, 5.857], [2.031, 3.823, 1.063], [10.312, 1.168, 7.84], [13.065, 8.588, 2.806], [3.762, 7.616, 10.789]]}}, "structure_relaxed_by_dft": {"cubic_cell_side_angstrom": 14.402, "positions_angstrom": {"Ge": [[1.661, 9.886, 0.068], [7.232, 4.516, 5.049], [1.456, 13.202, 12.679], [4.217, 8.855, 2.261], [13.43, 3.538, 11.611], [5.222, 0.577, 13.98], [8.66, 9.093, 13.17], [0.813, 0.487, 3.561], [8.043, 12.519, 13.377], [3.245, 12.614, 9.46], [10.47, 7.527, 0.743], [6.879, 7.665, 3.905], [4.283, 14.138, 2.889], [13.019, 5.562, 8.959], [12.374, 1.705, 3.371], [11.711, 12.822, 4.809]], "S": [[5.084, 13.747, 8.767], [1.747, 0.933, 13.428], [9.713, 12.265, 11.87], [4.495, 7.958, 0.219], [14.219, 13.136, 11.116], [4.643, 7.434, 3.958], [10.722, 13.966, 12.461], [2.395, 0.792, 7.088], [13.115, 2.157, 9.886], [5.61, 4.006, 0.234], [12.602, 2.335, 13.32], [10.119, 2.792, 1.315], [4.321, 13.335, 0.777], [6.993, 10.562, 13.62]], "Se": [[11.181, 13.504, 0.147], [12.223, 6.013, 0.17], [3.841, 9.772, 13.508], [7.388, 5.877, 7.005], [8.495, 1.527, 8.98], [12.086, 5.448, 11.146], [8.484, 2.496, 4.973], [9.85, 11.305, 4.972], [8.405, 6.908, 14.109], [7.17, 3.561, 11.706], [4.844, 9.448, 9.798], [10.652, 7.744, 3.134], [0.031, 8.49, 13.408], [13.163, 11.985, 3.136], [0.412, 7.133, 8.981], [3.307, 2.649, 7.975], [1.881, 9.308, 2.372], [1.346, 4.136, 11.627], [9.104, 7.229, 9.881], [8.155, 9.109, 10.831], [10.416, 3.131, 6.146], [12.871, 9.653, 6.192], [3.675, 12.474, 4.413], [7.613, 9.414, 2.507], [1.67, 6.089, 7.328], [12.907, 13.327, 6.803], [12.671, 11.19, 7.887], [6.488, 2.098, 0.952], [4.078, 4.722, 1.613], [6.488, 0.179, 3.619], [13.792, 6.639, 1.842], [13.921, 1.718, 5.179], [10.886, 8.244, 8.559], [5.414, 2.541, 7.014], [10.763, 9.657, 14.113], [8.945, 13.408, 0.994], [8.577, 12.767, 6.332], [1.339, 5.346, 13.632], [6.685, 14.125, 12.299], [13.002, 11.381, 11.638], [10.545, 0.213, 3.777], [3.22, 10.467, 8.411], [3.604, 1.652, 12.548], [5.021, 3.671, 4.929], [10.551, 3.222, 13.615], [4.59, 5.773, 9.699], [7.996, 7.918, 5.993], [13.868, 0.951, 1.67], [0.862, 7.131, 5.317], [3.476, 12.329, 11.832], [7.756, 5.639, 3.037], [6.445, 5.723, 11.265], [14.062, 3.46, 8.358], [6.129, 12.887, 5.31], [1.469, 14.086, 8.756], [11.305, 6.244, 7.447], [6.737, 12.473, 9.455], [5.638, 10.673, 2.819], [0.072, 9.555, 11.319], [9.15, 3.26, 10.499], [2.89, 1.604, 3.316], [11.455, 3.816, 2.785], [7.374, 11.12, 7.644], [0.904, 12.525, 4.064], [0.802, 12.1, 0.252], [0.833, 9.378, 5.783], [1.984, 3.855, 0.956], [10.409, 1.369, 7.73], [12.791, 8.611, 2.666], [3.718, 7.619, 10.804]]}}, "run_times": ["melt and quench on a learned NEP in LAMMPS, and an anneal on PET-MAD-S 1.6, 6 runs (100 atoms): 1,188 to 1,367 s each on 4 vCPUs (AMD EPYC).", "r²SCAN+rVV10 relaxation in VASP, 6 runs (100 atoms): 527 to 1,697 s each on 16 vCPUs (AMD EPYC).", "r²SCAN response to a field in VASP, 4 runs (100 atoms): 1,831 to 4,478 s each on 16 vCPUs (AMD EPYC, Intel Xeon).", "r²SCAN+rVV10 force constants in VASP, 4 runs (100 atoms): 788 to 1,212 s each on 16 vCPUs (AMD EPYC).", "r²SCAN+rVV10 elastic constants in VASP, 6 runs (100 atoms): 842 to 1,435 s each on 16 vCPUs (AMD EPYC, Intel Xeon).", "HSE06 levels in VASP, 4 runs (100 atoms): 220 to 247 s each on 16 vCPUs (AMD EPYC).", "r²SCAN optical spectrum in VASP, 4 runs (100 atoms): 584 to 1,473 s each on 16 vCPUs (AMD EPYC)."]}